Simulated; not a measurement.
{"series": "Core levels after a step on α-cristobalite SiO₂(101) with 4.9 single silanols per nm²: first GeCl₄ binds at O–H and loses Cl as HCl; then H₂O replaces the grafted group's Cl with OH, releasing HCl (three times); and in this step HfL₄ binds at the grafted group's O–H and loses L as HL", "what_changes": "the ligand L", "about": "These values are gathered from the members' own records, and the series may have further members that aren't given here. A pair of members is compared in the methods that have both. The methods disagree on it if two put it in opposite orders, each by more than any stated margin, and it's otherwise too close to tell if one is within that margin. Signs are counted likewise. A percentage is null where the mean size is within the margin. Agreement between methods doesn't show that they're right.", "quantities": [{"quantity": "Hf 4f7/2 binding energy from the clean face's vacuum level, in eV", "methods_and_checks": ["Plane-wave PAW DFT in VASP 6.6.1, as the difference of total energies with and without a core hole, corrected on a surface for the hole's periodic images. Each functional takes the same structure, which r²SCAN+rVV10 in our DFT code relaxed, mostly from a learned potential's proposal. Each element's binding energies are tied to one measured line, so the functionals' agreement on their size shows little, and it's their changes between members that test them. The runs have a frozen core, and on our test molecules r²SCAN's 2p shifts of Al, Si, P and S were on average 6 to 7% larger than all-electron PySCF's, by up to 0.6 eV, and some metals' were off by as large a share or more. A small shift whose initial- and final-state parts nearly cancel can be off by a larger one. A member with unlike atoms of an element gives the sort that its note names. Unless the quantity names an element, that atom can be of another element from one member to the next, as the one that binds comes first. Outside metals each face has its own zero, its vacuum level, so a change of binding energy between faces includes that of their potentials, and spectra wouldn't show it as it stands. Members can differ in their site and coverage, and their own records have the known errors."], "members": [{"member": "Cl", "note": "4f7/2 of Hf in Cl3GeH2HfO3, bonded to O and 3 Cl, and to O of the surface; its sort is unchecked against measurements", "r²SCAN": 23.11, "HSE06": 23.12, "PBEsol": 22.7}, {"member": "NMe₂", "note": "4f7/2 of Hf in C6H20GeHfN3O3, bonded to 3 N and O, and to O of the surface; its own record has a doubt; its sort is unchecked against measurements", "r²SCAN": 20.82, "HSE06": 20.82, "PBEsol": 20.5}], "agreement": {"margin": 0.1, "all methods": {"on_each_member's_sign": {"agree": 2, "disagree": 0}, "on_each_pair's_order": {"agree": 1, "disagree": 0}}, "HSE06 against r²SCAN": {"on_each_member's_sign": {"agree": 2, "disagree": 0}, "on_each_pair's_order": {"agree": 1, "disagree": 0}, "mean_difference": 0.005, "mean_absolute_difference_as_percent_of_the_mean_size": 0.0, "mean_absolute_difference_in_changes_between_members_as_percent_of_their_mean_size": 0.4}, "PBEsol against r²SCAN": {"on_each_member's_sign": {"agree": 2, "disagree": 0}, "on_each_pair's_order": {"agree": 1, "disagree": 0}, "mean_difference": -0.365, "mean_absolute_difference_as_percent_of_the_mean_size": 1.7, "mean_absolute_difference_in_changes_between_members_as_percent_of_their_mean_size": 3.9}}}, {"quantity": "Ge 3d5/2 binding energy from the clean face's vacuum level, in eV", "methods_and_checks": ["Plane-wave PAW DFT in VASP 6.6.1, as the difference of total energies with and without a core hole, corrected on a surface for the hole's periodic images. Each functional takes the same structure, which r²SCAN+rVV10 in our DFT code relaxed, mostly from a learned potential's proposal. Each element's binding energies are tied to one measured line, so the functionals' agreement on their size shows little, and it's their changes between members that test them. The runs have a frozen core, and on our test molecules r²SCAN's 2p shifts of Al, Si, P and S were on average 6 to 7% larger than all-electron PySCF's, by up to 0.6 eV, and some metals' were off by as large a share or more. A small shift whose initial- and final-state parts nearly cancel can be off by a larger one. A member with unlike atoms of an element gives the sort that its note names. Unless the quantity names an element, that atom can be of another element from one member to the next, as the one that binds comes first. Outside metals each face has its own zero, its vacuum level, so a change of binding energy between faces includes that of their potentials, and spectra wouldn't show it as it stands. Members can differ in their site and coverage, and their own records have the known errors."], "members": [{"member": "Cl", "note": "3d5/2 of Ge in Cl3GeH2HfO3, bonded to 3 O, and to O of the surface; its sort is unchecked against measurements", "r²SCAN": 37.81, "HSE06": 37.93, "PBEsol": 37.68}, {"member": "NMe₂", "note": "3d5/2 of Ge in C6H20GeHfN3O3, bonded to 3 O, and to O of the surface; its own record has a doubt; its sort is unchecked against measurements", "r²SCAN": 37.27, "HSE06": 37.41, "PBEsol": 37.15}], "agreement": {"margin": 0.1, "all methods": {"on_each_member's_sign": {"agree": 2, "disagree": 0}, "on_each_pair's_order": {"agree": 1, "disagree": 0}}, "HSE06 against r²SCAN": {"on_each_member's_sign": {"agree": 2, "disagree": 0}, "on_each_pair's_order": {"agree": 1, "disagree": 0}, "mean_difference": 0.13, "mean_absolute_difference_as_percent_of_the_mean_size": 0.3, "mean_absolute_difference_in_changes_between_members_as_percent_of_their_mean_size": 3.7}, "PBEsol against r²SCAN": {"on_each_member's_sign": {"agree": 2, "disagree": 0}, "on_each_pair's_order": {"agree": 1, "disagree": 0}, "mean_difference": -0.125, "mean_absolute_difference_as_percent_of_the_mean_size": 0.3, "mean_absolute_difference_in_changes_between_members_as_percent_of_their_mean_size": 1.9}}}, {"quantity": "O 1s binding energy from the clean face's vacuum level, in eV", "methods_and_checks": ["Plane-wave PAW DFT in VASP 6.6.1, as the difference of total energies with and without a core hole, corrected on a surface for the hole's periodic images. Each functional takes the same structure, which r²SCAN+rVV10 in our DFT code relaxed, mostly from a learned potential's proposal. Each element's binding energies are tied to one measured line, so the functionals' agreement on their size shows little, and it's their changes between members that test them. The runs have a frozen core, and on our test molecules r²SCAN's 2p shifts of Al, Si, P and S were on average 6 to 7% larger than all-electron PySCF's, by up to 0.6 eV, and some metals' were off by as large a share or more. A small shift whose initial- and final-state parts nearly cancel can be off by a larger one. A member with unlike atoms of an element gives the sort that its note names. Unless the quantity names an element, that atom can be of another element from one member to the next, as the one that binds comes first. Outside metals each face has its own zero, its vacuum level, so a change of binding energy between faces includes that of their potentials, and spectra wouldn't show it as it stands. Members can differ in their site and coverage, and their own records have the known errors."], "members": [{"member": "Cl", "note": "1s of O in Cl3GeH2HfO3, bonded to H and Ge; its sort is unchecked against measurements", "r²SCAN": 537.86, "HSE06": 537.88, "PBEsol": 537.86}, {"member": "NMe₂", "note": "1s of O in C6H20GeHfN3O3, bonded to Ge and Hf; its own record has a doubt; its sort is unchecked against measurements", "r²SCAN": 536.3, "HSE06": 536.31, "PBEsol": 536.38}], "agreement": {"margin": 0.1, "all methods": {"on_each_member's_sign": {"agree": 2, "disagree": 0}, "on_each_pair's_order": {"agree": 1, "disagree": 0}}, "HSE06 against r²SCAN": {"on_each_member's_sign": {"agree": 2, "disagree": 0}, "on_each_pair's_order": {"agree": 1, "disagree": 0}, "mean_difference": 0.015, "mean_absolute_difference_as_percent_of_the_mean_size": 0.0, "mean_absolute_difference_in_changes_between_members_as_percent_of_their_mean_size": 0.6}, "PBEsol against r²SCAN": {"on_each_member's_sign": {"agree": 2, "disagree": 0}, "on_each_pair's_order": {"agree": 1, "disagree": 0}, "mean_difference": 0.04, "mean_absolute_difference_as_percent_of_the_mean_size": 0.0, "mean_absolute_difference_in_changes_between_members_as_percent_of_their_mean_size": 5.1}}}, {"quantity": "shift from the substrate's own line, of a surface atom that the species has changed, in eV", "methods_and_checks": ["Plane-wave PAW DFT in VASP 6.6.1, as the difference of total energies with and without a core hole, corrected on a surface for the hole's periodic images. Each functional takes the same structure, which r²SCAN+rVV10 in our DFT code relaxed, mostly from a learned potential's proposal. Each element's binding energies are tied to one measured line, so the functionals' agreement on their size shows little, and it's their changes between members that test them. The runs have a frozen core, and on our test molecules r²SCAN's 2p shifts of Al, Si, P and S were on average 6 to 7% larger than all-electron PySCF's, by up to 0.6 eV, and some metals' were off by as large a share or more. A small shift whose initial- and final-state parts nearly cancel can be off by a larger one. A member with unlike atoms of an element gives the sort that its note names. Unless the quantity names an element, that atom can be of another element from one member to the next, as the one that binds comes first. Outside metals each face has its own zero, its vacuum level, so a change of binding energy between faces includes that of their potentials, and spectra wouldn't show it as it stands. Members can differ in their site and coverage, and their own records have the known errors."], "members": [{"member": "Cl", "note": "1s of surface O bonded to Si, and to Ge of the species; its sort is unchecked against measurements", "r²SCAN": -0.36, "HSE06": -0.34, "PBEsol": -0.35}, {"member": "NMe₂", "note": "1s of surface O bonded to Si, and to Ge of the species; its own record has a doubt; its sort is unchecked against measurements", "r²SCAN": -0.62, "HSE06": -0.59, "PBEsol": -0.59}], "agreement": {"margin": 0.1, "all methods": {"on_each_member's_sign": {"agree": 2, "disagree": 0}, "on_each_pair's_order": {"agree": 1, "disagree": 0}}, "HSE06 against r²SCAN": {"on_each_member's_sign": {"agree": 2, "disagree": 0}, "on_each_pair's_order": {"agree": 1, "disagree": 0}, "mean_difference": 0.025, "mean_absolute_difference_as_percent_of_the_mean_size": 5.1, "mean_absolute_difference_in_changes_between_members_as_percent_of_their_mean_size": 3.8}, "PBEsol against r²SCAN": {"on_each_member's_sign": {"agree": 2, "disagree": 0}, "on_each_pair's_order": {"agree": 1, "disagree": 0}, "mean_difference": 0.02, "mean_absolute_difference_as_percent_of_the_mean_size": 4.1, "mean_absolute_difference_in_changes_between_members_as_percent_of_their_mean_size": 7.7}}}]}